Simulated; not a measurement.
{"formula": "CaBiCrO5", "space_group": "Pbca", "property": "orbital make-up of the electronic states", "method": {"name": "r²SCAN+U (U = 1 eV on Cr), with Löwdin's projections of the states", "program": "our DFT code", "known_error": "In our tests on eleven compounds of Cr to Ni, VASP's U, which acts on other orbitals than our DFT code's, gave the d states 1 to 9 points more of the valence edge, in one made the lowest empty state another band's, and moved the d states' centre up by up to 0.4 eV and the anion's p down by up to 0.6 in the five where those were compared, while another choice of orbitals often changes a share by 10 to 60% of itself."}, "notes": ["Our DFT code projects the states on free atoms' orbitals, made orthogonal by Löwdin's method, and our own script averages over energy, so counts and shares are approximate.", "A shell's centre is the mean energy of the middle 80% of its filled states, over all its element's atoms, and its marks are the means around their 10% and 90% points. Its count includes its share of the bonds, so a formally empty shell has one too.", "What a shell has below the lowest energy that is counted, as in the 2s bands of N, O and F, is left out, so its count can be short.", "Energies are from the valence-band top, and states are counted down to −12 eV, or −17 for Bi 6s. A shell may have gaps between its marks, so its centre is a mean and needn't be a level. Weight in a distant band can pull a mark far out, and the centre too.", "The U lowers the filled states of the shell that it acts on and raises the empty ones, so these figures depend on its size.", "The shares of the highest filled and the lowest empty state are means over any states that are degenerate with them. Those within 0.3 eV can differ, since a flatter band nearby can outweigh that state.", "The rest of the states lies in shells that aren't named, such as most elements' outer s, or in no orbital, as between the atoms. Most metals' empty p shells aren't projected on, so their neighbours' counts and shares take in part of that weight.", "The empty d shell of Ca is projected on for the shares, and not for the counts.", "The d shell of Ca is wide enough to take in part of the neighbours' states, so its weight in the filled states can be too high.", "These states are calculated without spin–orbit coupling, which would split Bi 6p.", "The remaining notes are on the crystal's structure and ground state.", "r²SCAN+U can choose the wrong magnetic order, or give one to a crystal that really has none."], "caution": "The crystal's structure or ground state is in some doubt; see the notes after the results.", "structure": {"cell": {"a": 5.453, "b": 15.401, "c": 11.121}, "sites": [["Ca", "8c", 0.0076, 0.0539, 0.1416], ["Bi", "8c", 0.0477, 0.734, 0.1523], ["Cr", "8c", 0.0148, 0.0966, 0.5953], ["O", "8c", 0.0462, 0.1974, 0.6657], ["O", "8c", 0.1357, 0.5295, 0.8141], ["O", "8c", 0.1612, 0.6205, 0.0299], ["O", "8c", 0.2044, 0.5693, 0.5466], ["O", "8c", 0.2391, 0.1545, 0.2675]], "relaxed_in": "r²SCAN+U (U = 1 eV on Cr)", "starting_structure": "a calculated one from the Materials Project"}, "values": {"filled_shells": {"Bi 6s": {"electrons_per_atom": 1.7, "centre_eV": -9.35, "lower_mark_eV": -11.1, "upper_mark_eV": -2.5}, "Bi 6p": {"electrons_per_atom": 1.4, "centre_eV": -4.72, "lower_mark_eV": -6.2, "upper_mark_eV": -2.3}, "Cr 3d": {"electrons_per_atom": 3.9, "centre_eV": -4.89, "lower_mark_eV": -6.1, "upper_mark_eV": -1.3}, "O 2p": {"electrons_per_atom": 4.9, "centre_eV": -3.93, "lower_mark_eV": -5.8, "upper_mark_eV": -2.3}}, "shares_within_0.3_eV_of_the_valence_band_top_percent": {"O 2p": 47, "Cr 3d": 44, "Bi 6p": 3, "Ca 3d": 1, "Bi 6s": 1, "the rest": 4}, "shares_within_0.3_eV_of_the_conduction_band_bottom_percent": {"Cr 3d": 54, "O 2p": 37, "Bi 6p": 3, "Ca 3d": 2, "the rest": 4}, "shares_of_the_highest_filled_state_percent": {"O 2p": 51, "Cr 3d": 42, "Bi 6s": 1, "Bi 6p": 1, "Ca 3d": 1, "the rest": 4}, "shares_of_the_lowest_empty_state_percent": {"Cr 3d": 56, "O 2p": 32, "Bi 6p": 4, "Ca 3d": 4, "the rest": 5}, "other_spins_edge_below_the_valence_band_top_eV": 1.87, "other_spins_edge_above_the_conduction_band_bottom_eV": 0.89, "top_and_bottom_have_opposite_spins": false}, "ground_state": {"method": "r²SCAN+U", "program": "our DFT code", "energy_above_hull_meV_per_atom": 24, "magnetic_order": "ferromagnetic", "kind_of_order_is_decided_in_this_method": false}, "notes_on_the_results": {"notes": ["The remaining notes are on the crystal's structure and ground state.", "The magnetic order is undecided, since the lowest states are too close to rank with confidence.", "The gap depends on the order: in r²SCAN+U and on the same k-points, another state, with opposed spins and no net moment, has a gap that is 0.19 eV wider.", "The electrons with a U may settle in several states, and this is the lowest that a search found in this cell.", "The ground state's band edges weren't searched for again with spin–orbit coupling, so its gap with that may be too wide.", "In our tests on oxides of tetravalent or pentavalent Cr, so narrow a gap in r²SCAN with a U was typically a quarter of HSE06's. So it may be several times too narrow, though the only one that we could set against measurement was too wide."]}, "run_times": {"this_property": ["Our DFT code, r²SCAN+U single point with density of states, 2 runs (64 atoms, 54 k-points, 200-point k-mesh for the density of states, spin-polarised): 5.7 to 19 min each on 16 vCPUs.", "Of these, the runs added for the analysis of the shells (methods run: r²SCAN+U) used 92 vCPU-minutes.", "Of these, the runs added for the analysis of the band edges (methods run: r²SCAN+U) used 5.1 vCPU-hours.", "A calculation may also rest on runs that weren't added for it."]}}